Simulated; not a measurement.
{"material": "amorphous Si₄₁C₃₁H₁₅N₁₃ at 2.603 g/cm³", "family": "covalent amorphous films", "design": {"base": "Si", "second": "H", "second_percent": 15, "third": "C", "third_percent": 31, "fourth": "N", "fourth_percent": 13, "packing": 101}, "nominal_atomic_percent": {"C": 31.0, "H": 15.0, "N": 13.0, "Si": 41.0}, "method": "One cell of this glass, which learned potentials quenched from the melt and DFT then relaxed. One cell's values scatter about the glass's. Springs hindered gas molecules from forming while it was hot, and where there is Si they also hinder any O from bonding to C or H. The density is an input. So fast a quench leaves far more dangling bonds than a real film has, and the composition may really crystallise or unmix. VASP then calculated the cells in r²SCAN+rVV10 at one k-point, without spin. A cell counts as relaxed if no force is over 0.15 eV/Å. A learned potential proposes how the ions follow a strain or a field, and directions in which it slides are pinned. That can leave one cell's modulus a fifth too high. The moduli are Voigt's averages, an upper bound. Neighbours are counted within 0.4 Å of the sum of their covalent radii but not across four-membered rings, and their means are over the atoms other than hydrogen. The mean bond length averages each kind of bond's median, and leaves out bonds to hydrogen. The formation energy is from the elements' crystals and molecules, whose runs had their own cutoff and k-meshes, with no correction. The electrons' responses are plain r²SCAN's. The spectrum is of independent electrons on a finer mesh, with the empty bands raised by HSE06's shift. The index is at 633 nm, from ε∞ in a finite field, with that spectrum's dispersion. A defect's absorption can pull a cell's index below √ε∞.", "check_against_measurements": {"summary": "Against measurements on deposited films, at their measured densities, this method's mean error, and its root-mean-square error in a change, were: Young's modulus 15% high and 31% (9 cases, and 4 with no value); index 31% high and 76% (10 cases, and 7 with no value); dielectric constant κ 4% low and 23% (13 cases, and 1 with no value). Over amorphous materials of all sorts, they were 1% high and 2% for 50 bond lengths, and 1% high and 13% for 53 coordination numbers. The index did no better than predicting no change. No formation energy or thermal conductivity was compared.", "properties": {"Young's modulus": {"bar": "missed, with an error in a change of 31%, against a bar of 22% and 143% for predicting no change", "least_change_taken_as_resolved": "37%"}, "dielectric constant κ": {"bar": "missed, with an error in a change of 23%, against a bar of 15% and 40% for predicting no change", "least_change_taken_as_resolved": "27%"}, "mean bond length": {"bar": "missed, with an error in a change of 2.7% among films, against a bar of 2% and 22% for predicting no change", "least_change_taken_as_resolved": "4%"}, "mean coordination number": {"bar": "missed, with an error in a change of 13% (15% among films), against a bar of 10% and 69% for predicting no change", "least_change_taken_as_resolved": "17%"}}, "failed": {"refractive index": "an error in a change of 76%, against a bar of 3.5% and 18% for predicting no change"}}, "atoms_in_the_cell": {"C": 35, "H": 17, "N": 15, "Si": 46}, "density_g_per_cm3": 2.603, "youngs_modulus_gpa": 228.812, "mean_coordination": 3.823, "mean_bond_length_angstrom": 1.882, "formation_energy_ev_per_atom": -0.183, "pressure_gpa": -5.967, "static_dielectric_constant": 9.637, "refractive_index": 2.416, "bulk_modulus_gpa": 119.224, "shear_modulus_gpa": 96.943, "electronic_dielectric_constant": 5.653, "hse06_gap_between_levels_at_gamma_ev": 1.223, "failures": [], "structure_from_the_learned_potential": {"cubic_cell_side_angstrom": 10.736, "positions_angstrom": {"C": [[10.391, 2.973, 0.695], [2.097, 2.859, 7.707], [0.383, 8.792, 7.176], [10.592, 9.174, 3.058], [2.288, 7.2, 3.31], [5.557, 9.786, 7.773], [4.506, 1.525, 1.617], [2.179, 6.413, 0.589], [4.649, 3.907, 7.202], [10.077, 0.244, 0.827], [4.7, 5.776, 4.672], [10.183, 6.405, 4.827], [0.313, 3.053, 5.288], [6.995, 10.565, 3.085], [1.444, 4.287, 2.811], [1.424, 1.372, 2.708], [5.082, 8.132, 2.39], [1.845, 6.099, 8.325], [3.483, 2.645, 4.541], [3.75, 10.214, 3.783], [7.682, 1.759, 0.497], [2.074, 5.172, 5.626], [10.195, 6.336, 1.8], [2.539, 3.364, 10.734], [5.721, 10.029, 0.212], [3.308, 8.152, 6.243], [0.031, 8.582, 10.197], [2.489, 9.795, 1.026], [8.534, 8.461, 5.007], [9.209, 7.089, 7.747], [7.964, 5.071, 0.758], [8.063, 8.404, 1.44], [8.371, 9.952, 9.314], [5.605, 3.851, 10.483], [7.256, 4.817, 8.64]], "H": [[7.126, 0.634, 3.82], [5.961, 3.552, 3.973], [3.982, 5.438, 9.628], [10.614, 0.505, 4.919], [0.42, 4.64, 2.946], [7.772, 9.008, 5.549], [8.473, 2.191, 3.742], [7.808, 0.197, 6.606], [2.842, 7.277, 0.453], [0.139, 9.499, 4.069], [1.558, 10.057, 5.19], [5.194, 7.235, 9.908], [8.215, 4.32, 8.847], [6.598, 3.283, 2.292], [0.674, 9.794, 6.854], [5.801, 1.236, 5.92], [7.994, 4.567, 5.84]], "N": [[3.392, 0.454, 6.671], [4.077, 4.539, 2.207], [10.334, 4.504, 7.281], [7.49, 5.457, 5.891], [6.75, 1.841, 8.329], [10.464, 5.603, 10.016], [9.284, 1.934, 3.2], [5.762, 8.392, 4.914], [5.916, 6.822, 7.225], [9.71, 1.953, 8.703], [1.306, 0.768, 9.714], [7.341, 6.388, 3.297], [2.698, 9.2, 8.807], [6.08, 7.142, 10.407], [3.854, 0.895, 9.478]], "Si": [[0.191, 4.917, 5.659], [9.226, 9.445, 0.246], [9.791, 8.687, 8.559], [5.543, 5.358, 6.254], [2.552, 5.289, 9.944], [5.212, 8.266, 6.563], [0.028, 1.712, 4.077], [3.243, 8.74, 2.51], [10.63, 5.809, 8.349], [2.488, 2.018, 9.39], [6.21, 8.373, 0.968], [2.097, 7.961, 7.696], [3.816, 10.435, 8.202], [6.365, 0.674, 1.418], [3.012, 6.665, 4.988], [8.341, 6.567, 1.837], [0.304, 7.24, 3.238], [8.152, 1.32, 9.28], [7.57, 6.213, 7.542], [1.609, 9.737, 10.091], [10.585, 1.52, 10.169], [6.555, 9.68, 9.336], [4.015, 0.176, 0.371], [8.589, 9.25, 3.16], [5.487, 9.54, 3.642], [9.25, 1.734, 1.508], [1.317, 2.959, 1.507], [9.928, 7.84, 6.101], [2.695, 4.663, 7.313], [2.593, 5.616, 2.221], [0.19, 2.852, 7.269], [6.474, 0.623, 7.084], [7.02, 3.447, 0.902], [0.377, 6.903, 0.275], [4.594, 4.086, 3.82], [6.64, 5.464, 10.279], [2.988, 9.925, 5.454], [3.32, 1.234, 3.189], [5.922, 3.453, 8.628], [4.214, 3.339, 0.874], [5.735, 7.018, 3.737], [0.824, 10.489, 1.922], [8.309, 6.608, 4.689], [9.773, 4.752, 0.589], [1.937, 3.664, 4.501], [3.481, 2.249, 6.43]]}}, "structure_relaxed_by_dft": {"cubic_cell_side_angstrom": 10.736, "positions_angstrom": {"C": [[10.352, 2.965, 0.768], [2.19, 2.892, 7.634], [0.37, 8.813, 7.182], [10.59, 9.183, 3.089], [2.307, 7.226, 3.291], [5.539, 9.748, 7.798], [4.476, 1.542, 1.609], [2.207, 6.456, 0.527], [4.73, 3.886, 7.133], [10.039, 0.216, 0.909], [4.725, 5.785, 4.665], [10.213, 6.438, 4.801], [0.429, 3.178, 5.053], [6.968, 10.542, 3.131], [1.531, 4.35, 2.698], [1.443, 1.394, 2.662], [5.07, 8.129, 2.415], [1.837, 6.086, 8.284], [3.538, 2.679, 4.496], [3.736, 10.228, 3.772], [7.577, 1.728, 0.652], [2.117, 5.211, 5.578], [10.202, 6.338, 1.782], [2.519, 3.378, 10.684], [5.68, 10.021, 0.244], [3.311, 8.164, 6.245], [0.019, 8.583, 10.211], [2.468, 9.8, 1.025], [8.518, 8.457, 5.021], [9.232, 7.069, 7.738], [7.962, 5.062, 0.77], [8.049, 8.386, 1.472], [8.298, 9.802, 9.386], [5.596, 3.864, 10.458], [7.291, 4.794, 8.632]], "H": [[7.11, 0.616, 3.862], [6.038, 3.608, 3.982], [3.984, 5.409, 9.583], [0.097, 0.574, 4.942], [0.507, 4.682, 2.883], [7.746, 9.002, 5.554], [8.59, 2.416, 3.786], [7.868, 0.171, 6.752], [2.846, 7.323, 0.312], [0.137, 9.498, 4.108], [1.565, 10.062, 5.228], [5.143, 7.18, 9.976], [8.237, 4.269, 8.835], [6.477, 3.394, 2.311], [0.653, 9.822, 6.869], [5.88, 1.191, 5.946], [8.058, 4.55, 5.872]], "N": [[3.452, 0.488, 6.655], [4.13, 4.58, 2.168], [10.359, 4.466, 7.173], [7.537, 5.434, 5.881], [6.614, 1.783, 8.442], [10.479, 5.568, 9.983], [9.243, 1.824, 3.286], [5.747, 8.381, 4.938], [5.941, 6.786, 7.216], [9.387, 1.88, 9.041], [1.227, 0.802, 9.736], [7.354, 6.382, 3.306], [2.66, 9.224, 8.794], [6.074, 7.147, 10.404], [3.792, 0.888, 9.48]], "Si": [[0.236, 4.926, 5.61], [9.205, 9.42, 0.285], [9.771, 8.673, 8.581], [5.598, 5.325, 6.227], [2.545, 5.274, 9.911], [5.208, 8.241, 6.598], [0.087, 1.745, 4.036], [3.236, 8.751, 2.5], [10.633, 5.722, 8.286], [2.433, 2.035, 9.321], [6.191, 8.367, 1.0], [2.08, 7.966, 7.694], [3.803, 10.444, 8.202], [6.291, 0.662, 1.492], [3.043, 6.692, 4.979], [8.345, 6.555, 1.837], [0.315, 7.249, 3.233], [7.943, 1.301, 9.518], [7.607, 6.192, 7.542], [1.568, 9.771, 10.081], [10.468, 1.488, 10.228], [6.513, 9.579, 9.37], [3.977, 0.189, 0.365], [8.576, 9.262, 3.18], [5.471, 9.533, 3.68], [9.206, 1.707, 1.585], [1.318, 2.97, 1.472], [9.933, 7.851, 6.103], [2.682, 4.668, 7.264], [2.649, 5.682, 2.155], [0.226, 2.663, 6.943], [6.505, 0.593, 7.154], [6.968, 3.459, 0.934], [0.379, 6.893, 0.239], [4.654, 4.11, 3.787], [6.659, 5.453, 10.255], [3.007, 9.955, 5.466], [3.32, 1.264, 3.171], [5.923, 3.444, 8.61], [4.201, 3.352, 0.842], [5.746, 7.021, 3.749], [0.818, 10.5, 1.937], [8.333, 6.593, 4.686], [9.778, 4.727, 0.571], [2.017, 3.755, 4.389], [3.544, 2.299, 6.407]]}}, "run_times": ["melt and quenches on learned NEPs in LAMMPS, and an anneal on PET-MAD-S 1.6, 6 runs (109 to 114 atoms): 4,780 to 7,655 s each on 4 vCPUs (AMD EPYC).", "r²SCAN+rVV10 relaxation in VASP, 6 runs (109 to 114 atoms): 275 to 809 s each on 16 vCPUs (AMD EPYC, Intel Xeon).", "r²SCAN response to a field in VASP, 4 runs (109 to 114 atoms): 779 to 1,224 s each on 16 vCPUs (AMD EPYC, Intel Xeon).", "r²SCAN+rVV10 force constants in VASP, 3 runs (109 to 113 atoms): 665 to 748 s each on 16 vCPUs (AMD EPYC).", "r²SCAN+rVV10 elastic constants in VASP, 6 runs (109 to 114 atoms): 493 to 805 s each on 16 vCPUs (AMD EPYC, Intel Xeon).", "HSE06 levels in VASP, 4 runs (109 to 114 atoms): 111 to 157 s each on 16 vCPUs (AMD EPYC, Intel Xeon).", "r²SCAN optical spectrum in VASP, 4 runs (109 to 114 atoms): 345 to 436 s each on 16 vCPUs (AMD EPYC).", "r²SCAN+rVV10 force constants in VASP, with no result: 414 s on 16 vCPUs (AMD EPYC)."]}